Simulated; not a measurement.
{"material": "amorphous Si₉₁H₉ at 2.364 g/cm³", "nominal_atomic_percent": {"H": 9.0, "Si": 91.0}, "how_its_cells_were_made": "Learned potentials (NEPs) cooled 6 melts of about 110 atoms (starting temperature 2000 to 2100 K) at 4.4 to 280 K/ps, at the stated density. Of several coolings of each, the amorphous one of lowest energy was annealed by the learned potential PET-MAD. The amorphous ones were 5 from NEP89 and 1 from the NEP fitted to PBEsol. VASP, in r²SCAN+rVV10 without spin, then relaxed each glass's atoms at 0 K. Springs hindered gas molecules from forming while it was hot. The density is an input. So fast a quench leaves far more dangling bonds than a real film has, and the composition may really crystallise or unmix.", "cell": "Number 3 of 6. One cell's values scatter about the glass's.", "atoms_in_the_cell": {"H": 10, "Si": 100}, "structure": {"method": "A learned potential's quench, last relaxed in r²SCAN+rVV10 by our DFT code.", "cubic_cell_side_angstrom": 12.557, "positions_angstrom": {"H": [[9.8, 0.39, 4.26], [6.2, 3.64, 5.49], [8.73, 5.57, 6.38], [6.25, 5.42, 7.21], [6.0, 1.05, 4.9], [2.23, 3.06, 0.69], [11.34, 10.68, 8.17], [8.49, 3.11, 7.03], [9.08, 0.9, 9.37], [11.14, 12.43, 9.8]], "Si": [[8.4, 9.07, 1.93], [12.08, 1.81, 1.82], [6.64, 7.35, 4.27], [8.84, 10.09, 3.97], [4.63, 7.08, 5.22], [5.88, 2.41, 11.23], [2.73, 8.97, 2.53], [6.54, 8.21, 11.02], [9.08, 2.34, 9.77], [12.01, 8.38, 1.25], [8.58, 6.7, 9.23], [9.97, 7.68, 10.94], [8.48, 10.79, 9.03], [3.17, 10.05, 9.6], [8.79, 2.11, 5.95], [9.91, 1.23, 1.33], [7.68, 8.99, 5.62], [7.04, 5.65, 12.25], [3.68, 9.07, 4.63], [3.96, 0.88, 1.95], [9.25, 6.26, 0.07], [0.87, 7.24, 4.91], [7.83, 0.94, 2.21], [12.15, 4.11, 1.7], [10.48, 11.83, 8.6], [5.24, 11.54, 2.34], [4.8, 2.85, 2.83], [0.29, 2.1, 10.88], [12.35, 8.21, 11.39], [9.34, 2.58, 12.09], [5.2, 10.28, 8.22], [1.94, 9.01, 6.08], [2.01, 4.73, 7.84], [11.84, 4.18, 10.54], [8.69, 10.64, 0.28], [5.64, 0.11, 11.44], [11.97, 12.12, 5.36], [8.49, 9.48, 10.93], [8.76, 3.55, 4.02], [10.67, 11.74, 0.68], [3.49, 6.38, 8.37], [6.36, 10.77, 6.27], [4.46, 5.69, 10.3], [1.57, 5.36, 1.35], [0.1, 7.68, 8.98], [6.38, 11.93, 9.31], [6.39, 8.3, 8.68], [10.84, 7.7, 7.48], [1.58, 10.97, 2.28], [5.46, 6.68, 7.3], [8.21, 5.71, 4.73], [5.21, 6.32, 1.02], [12.54, 3.26, 5.2], [1.1, 1.36, 8.85], [1.03, 10.21, 10.82], [7.06, 0.51, 5.82], [6.28, 8.15, 2.07], [9.99, 7.42, 1.88], [4.8, 3.25, 5.15], [10.22, 6.52, 4.0], [7.29, 3.42, 0.2], [1.3, 11.24, 6.53], [3.55, 5.15, 4.6], [6.77, 5.38, 9.95], [8.66, 8.78, 7.75], [11.0, 4.33, 3.75], [6.89, 12.03, 0.75], [3.46, 0.47, 12.25], [0.26, 1.28, 3.93], [2.35, 2.49, 11.87], [6.96, 3.08, 9.28], [12.09, 2.36, 7.35], [2.96, 2.7, 8.48], [4.14, 1.68, 6.76], [3.92, 3.45, 10.53], [1.72, 11.56, 0.02], [2.28, 0.34, 3.46], [3.18, 12.4, 5.58], [6.15, 1.29, 7.94], [8.45, 12.34, 4.06], [10.57, 0.75, 6.78], [10.66, 3.64, 8.65], [9.83, 5.59, 7.65], [3.72, 4.89, 2.26], [12.48, 0.46, 12.48], [4.85, 11.05, 4.62], [1.12, 7.32, 2.52], [7.07, 3.05, 2.46], [2.25, 8.32, 8.28], [1.54, 6.48, 11.78], [1.44, 5.06, 5.6], [11.1, 10.2, 4.35], [3.77, 7.17, 11.93], [0.84, 5.6, 9.68], [10.67, 4.46, 12.48], [4.57, 9.59, 1.31], [4.53, 9.32, 11.49], [11.9, 10.47, 2.21], [1.45, 11.57, 8.89], [11.35, 8.08, 5.26]]}}, "density": {"method": "It's an input.", "g_per_cm3": 2.36}, "pressure": {"method": "The static pressure at that density, in r²SCAN+rVV10 by our DFT code.", "known_error": "It was within 1.5 GPa of VASP's in 19 films. It depends on the quench, and isn't a prediction of a deposited film's stress.", "gpa": 4.0}, "thermal_conductivity": {"method": "Calculated by the harmonic theory of Allen and Feldman, in r²SCAN+rVV10 without spin, by our plane-wave PAW DFT code. That relaxed the cell's atoms again at its volume, to 0.003 eV/Å, and found its force constants by perturbation theory, at 500 eV and the k-point (¼, ¼, ¼). They were interpolated to 4×4×4 wavevectors. The long-ranged forces of the Born charges are left out in this cell, where the filled and empty levels at that k-point, which may be a defect's, lie within 0.5 eV, and the levels there are smeared by 0.05 eV. A mode's diffusivity sums its couplings to the others by the heat flux, and we gave that sum's delta function a Gaussian's standard deviation of 1.1 meV, which is four spacings of the lower half of the modes. The modes have Bose–Einstein statistics, and the structure is frozen at every temperature. Anharmonicity, the long free paths of sound waves, any electrons' heat and a film's interfaces are left out.", "known_error": "It failed its check, and can read far too low. For 17 films of silicon nitride, silicon and carbon at room temperature, it gave a median 0.7 of the measured value, and 0.4 to 1.0 for eight in ten. It told them apart no better than one constant does. Hydrogenated silicon came out at a third of the measured value, and a bulk diamond-like carbon at under a tenth. Three carbon films read 0.8 to 1.5 at room temperature, and 0.4 to 0.9 at 100 K.", "cautions": ["Some of these results are doubtful; see the notes after them."], "at_300_k_w_per_m_k": 0.76, "along_x_y_and_z_at_300_k_w_per_m_k": [0.73, 0.771, 0.778], "by_temperature_w_per_m_k": {"100 K": 0.455, "150 K": 0.597, "200 K": 0.679, "250 K": 0.729, "300 K": 0.76, "400 K": 0.794, "500 K": 0.812, "600 K": 0.822}, "notes_on_the_results": {"cautions": ["In this cell, halving or doubling the Gaussian changes the value at 100 K by 15%."]}}, "run_times": ["r²SCAN+rVV10 relaxation, perturbation theory and Allen–Feldman sums in our DFT code (110 atoms): 1,651 s on 16 vCPUs (AMD EPYC)."]}